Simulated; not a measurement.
{"subject": "Diffusion of one V adatom on monolayer MoS₂", "series": ["Adatoms on monolayer MoS₂, in which the adatom changes", "V adatoms on free-standing monolayers, in which the monolayer changes"], "substrate": "The cell has Mo₁₆S₃₂ and one adatom, in 12.69 × 12.69 Å at 60°, and is 18.6 Å high. The sheet is free-standing, with no atom held, and its unstrained r²SCAN+rVV10 lattice constant is 3.172 Å. The clean slab was relaxed in each semilocal method, also from one random shake, which found nothing lower by over 0.02 eV.", "method": {"r²SCAN+rVV10": "Plane-wave PAW in the DFT code, with a cutoff of 450 eV (the middle of a smooth one), 2 × 2 k-points centred on Γ, Gaussian smearing of 0.01 eV extrapolated to zero, and a dipole correction. Spin is collinear, with a free moment. Each site and saddle is converged to 0.03 eV/Å on DFT's own forces, and each saddle's DFT curvature along its path is negative or nearly zero, unless a doubt says otherwise. Forces had an SCF tolerance of 1e-6 eV an atom, which is looser than the default. Each energy had the default, and the program's search for lower electronic states.", "rev-vdW-DF2": "Converged in the same way at its own lattice constant (-0.1%), with a cutoff of 420 eV. Its points began at r²SCAN+rVV10's, and it had no search of its own for other sites or paths.", "PBEsol": "Converged in the same way at its own lattice constant (-1.0%), with a cutoff of 420 eV. Its points began at r²SCAN+rVV10's, and it had no search of its own for other sites or paths.", "HSE06+D3(BJ)": "Single points on r²SCAN+rVV10's structures, at 420 eV, with the search for lower electronic states. D3 has its published weights, under which its coefficients can jump along a path, so the barriers are HSE06's without it. Only each route's highest saddle was repeated.", "search": "The learned potential PET-OMat-S v1.0.0, corrected to this case's 15 r²SCAN+rVV10 points, proposed the structures. From 6 unlike places it found 2 sites and traced 2 paths between sites. Exchange with the surface's atoms isn't covered. Every energy here is DFT's, but which sites a saddle joins, and the stability of each point in other directions, rest on that corrected potential.", "left_out": "The energies have no zero-point or thermal part, and no spin–orbit coupling. The cell is neutral, and the surface has no defects but those named."}, "known_errors": ["Against 87 measured barriers on flat faces, mostly of metals, r²SCAN+rVV10's median error is 26% (0.08 eV), more often too high than too low, which misses our mark of 20%. Between cases that share an adatom or a substrate and differ by over 0.1 eV, it has the right order in 169 of 186 pairs, with a mean error of 47% of the mean difference. The measurements have errors too, and those of different laboratories sometimes differ severalfold. Only 9 of them aren't on metals (Ge(001), Si(001), TiO2(110), graphene), and there the median error is 31% (0.09 eV), or 26% in PBEsol.", "Against 26 measured adsorption energies of metal atoms, nearly all on metals, r²SCAN+rVV10's median error is 26% (0.53 eV; always guessing the measured median gives 15%), and it binds too strongly in 21. That misses our mark of 10%.", "A harder search from other starts, begun on another potential, was made for 10 random cases of this sort. It changed 1 of 8 barriers by over 0.03 eV (+0.03 eV), and 1 more had a value in only one of the searches. Rearranged structures are only met by chance, and it met one over 0.1 eV below the usual search's lowest in none of those cases. In one its lowest site was 0.4 eV (15%) higher.", "In 5 random cases on sheets, a wider cell changed barriers by a mean of 0.01 eV (2% of their mean size) and at most 0.02 eV, and adsorption energies by a mean of 0.03 eV (1% of their mean size) and at most 0.08 eV. In 1 case the larger cell gave no barrier."], "meanings": "An adsorption energy is from the clean slab and the free atom, and is negative where the atom binds. A barrier for hopping is the highest saddle on the lowest route that was found from the adatom's lowest site to a copy of it, less that site's energy. A structure counts as rearranged, and not as a site, if an atom of the slab has left its place, or if the adatom lies over 2 Å below where it would touch the slab from above (by covalent radii).", "energies_eV": {"barrier for hopping, in the easiest direction": {"r²SCAN+rVV10": 0.668, "HSE06": 0.557}, "adsorption energy": {"r²SCAN+rVV10": -2.42, "HSE06+D3(BJ)": -2.173}}, "agreement_between_methods": ["The barrier for hopping spans 0.231 eV among these 4 methods, or 34% of their mean size.", "The adsorption energy spans 0.744 eV among these 4 methods, or 29% of their mean size.", "They agree on the sign of each energy that more than one of them gives."], "rates_per_second": {"about": "At 25, 100, 250 and 400 °C, for crossing one copy of that saddle from the site that its barrier counts from, by transition-state theory with no tunnelling or recrossing. Every method takes r²SCAN+rVV10's prefactors, which treat the adatom alone, on a held slab, as a quantum harmonic oscillator. The prefactors haven't been checked against measurements, and an error of 0.1 eV in a barrier changes a rate 49-fold at 25 °C and 5.6-fold at 400 °C.", "hopping, in the easiest direction": {"prefactor": "8.9e12, 8.7e12, 8.5e12, 8.4e12 (from vibrations of 6.0, 6.0 and 7.1 THz at the site, and 5.1 and 6.0 THz across the saddle)", "r²SCAN+rVV10": "4.5e1, 8.2e3, 3.1e6, 8.4e7", "rev-vdW-DF2": "8.5e0, 2.2e3, 1.2e6, 4.0e7", "PBEsol": "4.2e-1, 2.0e2, 2.2e5, 1.1e7", "HSE06": "3.4e3, 2.6e5, 3.7e7, 5.7e8", "fastest_over_slowest": "8.0e3, 1.3e3, 1.7e2, 54"}}, "routes_in_r²SCAN+rVV10": {"barrier for hopping, in the easiest direction": "Routes of this height span the whole plane. On the corrected potential one of them has 2 moves, of 1.8 and 1.8 Å, and advances by (1.6, 2.8) Å."}, "sites_and_saddles_in_r²SCAN+rVV10": {"lowest site": {"place": "the site above Mo", "nearest_neighbours_A": "3 S at 2.29, 1 Mo at 2.84", "height_over_the_clean_slab's_outermost_atom_A": 1.32, "most_displaced_atom_of_the_slab": "S, by 0.12 Å", "adatom's_Bader_charge_e": 1.05, "adatom's_Hirshfeld_moment_muB": 3.13, "cell's_moment_muB": 5.0, "highest_filled_and_lowest_empty_level_at_the_sampled_k_points_from_the_vacuum_eV": {"r²SCAN+rVV10": [-4.31, -3.52], "HSE06+D3(BJ)": [-4.38, -3.35]}, "atoms_around_the_adatom_A": "V 0.00 0.00 0.00; S -1.67 0.96 -1.24; S 0.00 -1.92 -1.24; S 1.67 0.96 -1.24; Mo 0.00 0.00 -2.84; S 3.18 -1.84 -1.32; S -3.18 -1.84 -1.32; S 0.00 3.68 -1.32"}, "saddle of the hop": {"energy_over_the_lowest_site_eV": 0.668, "place": "0.7 Å from a hexagon's centre", "nearest_neighbours_A": "2 S at 2.30, 1 S at 2.92, 1 Mo at 3.28", "height_over_the_clean_slab's_outermost_atom_A": 1.57, "most_displaced_atom_of_the_slab": "S, by 0.12 Å", "adatom's_Bader_charge_e": 0.85, "adatom's_Hirshfeld_moment_muB": 3.55, "cell's_moment_muB": 5.0, "highest_filled_and_lowest_empty_level_at_the_sampled_k_points_from_the_vacuum_eV": {"r²SCAN+rVV10": [-4.22, -3.82], "HSE06+D3(BJ)": [-4.12, -3.59]}, "adatom's_rough_share_of_the_motion_along_the_path": 0.95, "atoms_around_the_adatom_A": "V 0.00 0.00 0.00; S -1.70 -0.17 -1.54; S 1.70 -0.17 -1.54; S 0.00 2.50 -1.50; Mo 0.00 -1.08 -3.10; S 0.00 -2.92 -1.53; Mo -1.60 1.64 -3.11; Mo 1.60 1.64 -3.11"}, "other site 1": {"energy_over_the_lowest_site_eV": 0.458, "place": "a hexagon's centre", "nearest_neighbours_A": "3 S at 2.28", "height_over_the_clean_slab's_outermost_atom_A": 1.29, "most_displaced_atom_of_the_slab": "S, by 0.13 Å", "adatom's_Bader_charge_e": 1.02, "adatom's_Hirshfeld_moment_muB": 3.21, "cell's_moment_muB": 5.0, "highest_filled_and_lowest_empty_level_at_the_sampled_k_points_from_the_vacuum_eV": {"r²SCAN+rVV10": [-4.36, -3.83]}, "atoms_around_the_adatom_A": "V 0.00 0.00 0.00; S -1.68 -0.97 -1.21; S 1.68 -0.97 -1.21; S 0.00 1.93 -1.21; Mo 0.00 -1.84 -2.80; Mo 1.60 0.92 -2.80; Mo -1.60 0.92 -2.80; S 0.00 -3.69 -1.28; S 3.20 1.85 -1.28; S -3.20 1.85 -1.28"}}, "clean_surface": {"band_edges_on_a_Γ_centred_3x3_mesh_from_the_vacuum_eV": {"r²SCAN+rVV10": [-6.16, -4.39], "HSE06+D3(BJ)": [-6.38, -4.23]}, "the_same_at_the_k_points_of_the_adatom's_runs,_which_can_miss_the_edges": {"r²SCAN+rVV10": [-6.16, -4.21], "HSE06+D3(BJ)": [-6.42, -4.01]}}, "free_atom": {"moment_muB": {"r²SCAN+rVV10": 5.0, "rev-vdW-DF2": 5.0, "PBEsol": 5.0, "HSE06+D3(BJ)": 5.0}, "has_fractional_occupations_in": ["rev-vdW-DF2", "PBEsol"], "note": "Each is that method's lowest state, while the real atom has 3 unpaired electrons (by ASE's table)."}, "run_times": ["r²SCAN+rVV10 scan of a sheet's lattice constant in the DFT code (3 atoms): 13 s on 8 vCPUs (AMD EPYC).", "r²SCAN+rVV10 relaxation of a clean slab (48 atoms): 111 s on 16 vCPUs (AMD EPYC).", "search for sites and paths on the learned potential PET-OMat-S v1.0.0 (49 atoms): 82 s on 8 vCPUs (AMD EPYC).", "r²SCAN+rVV10 single points that steer the search in the DFT code, 3 runs (49 atoms): 46 to 122 s each on 16 vCPUs (AMD EPYC, Intel Xeon).", "search for sites and paths on the learned potential PET-OMat-S v1.0.0, corrected to the DFT points so far, 2 runs (49 atoms): 67 to 97 s each on 8 vCPUs (AMD EPYC).", "r²SCAN+rVV10 points that settle a minimum, and its search for lower states, in the DFT code, 2 runs (49 atoms): 318 to 430 s each on 16 vCPUs (Intel Xeon).", "r²SCAN+rVV10 points that settle a saddle, and its search for lower states, in the DFT code (49 atoms): 454 s on 16 vCPUs (Intel Xeon).", "r²SCAN+rVV10 single point of a clean slab, with the search for lower states, in the DFT code (48 atoms): 105 s on 16 vCPUs (AMD EPYC).", "r²SCAN+rVV10 states of a free atom in the DFT code (1 atoms): 68 s on 8 vCPUs (AMD EPYC).", "r²SCAN+rVV10 single point of a clean slab, for its band edges, in the DFT code (48 atoms): 6 s on one H200.", "r²SCAN+rVV10 single points for the adatom's vibrations in the DFT code, 2 runs (49 atoms): 172 to 401 s each on 16 vCPUs (AMD EPYC, Intel Xeon).", "rev-vdW-DF2 scan of a sheet's lattice constant in the DFT code (3 atoms): 16 s on 8 vCPUs (AMD EPYC).", "rev-vdW-DF2 relaxation of a clean slab, 2 runs (48 atoms): 12 to 43 s each on 16 vCPUs (AMD EPYC).", "rev-vdW-DF2 single point of a clean slab, with the search for lower states, in the DFT code (48 atoms): 37 s on 16 vCPUs (AMD EPYC).", "rev-vdW-DF2 states of a free atom in the DFT code (1 atoms): 48 s on 8 vCPUs (AMD EPYC).", "rev-vdW-DF2 points that settle a minimum, and its search for lower states, in the DFT code (49 atoms): 115 s on 16 vCPUs (AMD EPYC).", "rev-vdW-DF2 points that settle a saddle, and its search for lower states, in the DFT code (49 atoms): 170 s on 16 vCPUs (Intel Xeon).", "PBEsol scan of a sheet's lattice constant in the DFT code (3 atoms): 12 s on 8 vCPUs (AMD EPYC).", "PBEsol relaxation of a clean slab, 2 runs (48 atoms): 7 to 41 s each on 16 vCPUs (AMD EPYC).", "PBEsol single point of a clean slab, with the search for lower states, in the DFT code (48 atoms): 29 s on 16 vCPUs (AMD EPYC).", "PBEsol states of a free atom in the DFT code (1 atoms): 22 s on 8 vCPUs (AMD EPYC).", "PBEsol points that settle a minimum, and its search for lower states, in the DFT code (49 atoms): 97 s on 16 vCPUs (Intel Xeon).", "PBEsol points that settle a saddle, and its search for lower states, in the DFT code (49 atoms): 111 s on 16 vCPUs (AMD EPYC).", "HSE06+D3(BJ) single point of a clean slab, with the search for lower states, in the DFT code (48 atoms): 26 s on one H100.", "HSE06+D3(BJ) states of a free atom in the DFT code (1 atoms): 238 s on 8 vCPUs (Intel Xeon).", "HSE06+D3(BJ) single point of a clean slab, for its band edges, in the DFT code (48 atoms): 9 s on one H100.", "HSE06+D3(BJ) single points, with the search for lower states, in the DFT code (49 atoms): 1,390 s on 32 vCPUs (Intel Xeon)."]}